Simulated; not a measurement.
{"material": "amorphous Mg₀.₇La₀.₃O₁.₁₅ on GaN", "family": "amorphous insulators on GaN and silicon carbide", "design": {"channel": "GaN", "host": "Mg", "guest": "La", "share": 0.3, "nitrogen": 0}, "what": "one periodic stack of amorphous Mg₀.₇La₀.₃O₁.₁₅ and GaN(0001), with two interfaces", "formula": "Ga120La16Mg38H18N120O71", "method": "Quenched from the melt with the learned potential PET-MAD, and partly relaxed in r²SCAN with the channel's inner planes held. The barriers use this stack's line-up, HSE06 edges for the channel, and dielectric-dependent PBE0 edges for the vibrating glass. The channel is two mirrored halves, whose backs are capped with hydrogen and face each other across a gap.", "check_against_measurements": {"summary": "Barriers for holes were compared with 18 photoemission values from three groups, mostly of simple oxides on GaN. A change of insulator within one group's values was 0.63 eV off, against 1.03 eV for predicting no change, but among the metal oxides alone it was hardly better than predicting no change. Barriers for electrons failed the same check (1.6 eV off, no better than no change), and oxynitrides, the interface's own dipole and the other properties are unchecked.", "properties": {"barrier for holes": {"bar": "missed, with an error in a change of 0.63 eV, where 0.5 was allowed and predicting no change gives 1.03", "least_change_taken_as_resolved": "0.65 eV"}}, "failed": {"barrier for electrons": "an error in a change of 1.63 eV, against a bar of 0.50 and 1.60 for predicting no change"}}, "known_limit": "Against 12 measured cases on GaN and SiC, ten of this method's conduction edges were within about 0.8 eV, as often high as low. MgO's was about 3 eV too low, and that of an oxide of Al and Ti 1.5 eV too high. So a change in the barrier for electrons between insulators was no better than predicting none.", "caveats": ["By our own rule, a cell is partly crystallised if its cations' strongest Bragg peak is over half a perfect crystal's. Glassy ones have 0.15 to 0.4 of it, and some lie between.", "The hybrid's gaps of these glasses can miss those of real films by about 2 eV either way. Silica's is 9.9 eV against a measured 8.9 (Afanas'ev and Stesmans, 2000), and MgO's barriers on GaN are 2.3 eV for holes and 0.1 for electrons, against a measured 1.2 and 2.8 (Supardan and colleagues, 2019)."], "why_null": "On GaN, this method put the conduction edge about 3 eV too low for MgO, and 1.5 eV too high for an oxide of Al and Ti, so it gives no barrier for electrons for insulators like those.", "against_photoemission": "This very pair wasn't compared. In the check's MgO on GaN, the insulator's conduction edge over the channel's valence edge is 2.91 eV below one group's measured value, and the barrier for holes is 1.12 eV above one group's measured value. This design may miss by another amount.", "quench_ps": 13.8, "partly_crystallised": false, "strongest_bragg_peak_of_the_cations": 0.365, "barriers_ev": {"electrons": null, "holes": 1.575}, "r2scan_gap_at_one_k_point_ev": 2.351, "largest_force_left_ev_angstrom": 0.184, "structure_from_learned_potential": {"lattice_angstrom": [[9.567, 5.524, 0.0], [-9.567, 5.524, 0.0], [0.0, 0.0, 46.576]], "sites_fractional": [["Ga", 0.0009, 0.4957, 0.6003], ["Ga", 0.1683, 0.8311, 0.6035], ["Ga", 0.001, 0.0018, 0.6024], ["Ga", 0.1724, 0.3332, 0.6016], ["Ga", 0.3396, 0.6697, 0.6016], ["Ga", 0.3305, 0.1638, 0.6012], ["Ga", 0.502, 0.5029, 0.6018], ["Ga", 0.6708, 0.8359, 0.6053], ["Ga", 0.5007, 0.9999, 0.603], ["Ga", 0.6615, 0.3286, 0.6025], ["Ga", 0.837, 0.6702, 0.6013], ["Ga", 0.833, 0.1689, 0.6048], ["N", 0.1686, 0.6661, 0.5889], ["N", 0.3325, 0.9969, 0.5887], ["N", 0.1663, 0.1652, 0.5876], ["N", 0.336, 0.5022, 0.5879], ["N", 0.506, 0.8358, 0.5891], ["N", 0.4986, 0.3332, 0.5885], ["N", 0.6697, 0.6705, 0.5892], ["N", 0.8332, 0.0021, 0.5898], ["N", 0.6673, 0.1664, 0.5892], ["N", 0.8317, 0.4977, 0.5891], ["N", 0.0048, 0.8355, 0.5887], ["N", 0.0016, 0.3295, 0.5886], ["Ga", 0.1673, 0.6672, 0.5466], ["Ga", 0.3332, 0.9992, 0.5468], ["Ga", 0.1664, 0.1663, 0.5462], ["Ga", 0.3336, 0.5002, 0.5463], ["Ga", 0.5017, 0.8341, 0.5471], ["Ga", 0.5, 0.3334, 0.5466], ["Ga", 0.667, 0.668, 0.5469], ["Ga", 0.8328, 0.0002, 0.5475], ["Ga", 0.6671, 0.1665, 0.5471], ["Ga", 0.8326, 0.4994, 0.5467], ["Ga", 0.0013, 0.8341, 0.5467], ["Ga", 0.9997, 0.3317, 0.5467], ["N", 0.0, 0.5, 0.5329], ["N", 0.1667, 0.8333, 0.5329], ["N", 0.0, 0.0, 0.5329], ["N", 0.1667, 0.3333, 0.5329], ["N", 0.3333, 0.6667, 0.5329], ["N", 0.3333, 0.1667, 0.5329], ["N", 0.5, 0.5, 0.5329], ["N", 0.6667, 0.8333, 0.5329], ["N", 0.5, 0.0, 0.5329], ["N", 0.6667, 0.3333, 0.5329], ["N", 0.8333, 0.6667, 0.5329], ["N", 0.8333, 0.1667, 0.5329], ["Ga", 0.0, 0.5, 0.4909], ["Ga", 0.1667, 0.8333, 0.4909], ["Ga", 0.0, 0.0, 0.4909], ["Ga", 0.1667, 0.3333, 0.4909], ["Ga", 0.3333, 0.6667, 0.4909], ["Ga", 0.3333, 0.1667, 0.4909], ["Ga", 0.5, 0.5, 0.4909], ["Ga", 0.6667, 0.8333, 0.4909], ["Ga", 0.5, 0.0, 0.4909], ["Ga", 0.6667, 0.3333, 0.4909], ["Ga", 0.8333, 0.6667, 0.4909], ["Ga", 0.8333, 0.1667, 0.4909], ["N", 0.1667, 0.6667, 0.4771], ["N", 0.3333, 1.0, 0.4771], ["N", 0.1667, 0.1667, 0.4771], ["N", 0.3333, 0.5, 0.4771], ["N", 0.5, 0.8333, 0.4771], ["N", 0.5, 0.3333, 0.4771], ["N", 0.6667, 0.6667, 0.4771], ["N", 0.8333, 1.0, 0.4771], ["N", 0.6667, 0.1667, 0.4771], ["N", 0.8333, 0.5, 0.4771], ["N", 0.0, 0.8333, 0.4771], ["N", 1.0, 0.3333, 0.4771], ["Ga", 0.1667, 0.6667, 0.4351], ["Ga", 0.3333, 1.0, 0.4351], ["Ga", 0.1667, 0.1667, 0.4351], ["Ga", 0.3333, 0.5, 0.4351], ["Ga", 0.5, 0.8333, 0.4351], ["Ga", 0.5, 0.3333, 0.4351], ["Ga", 0.6667, 0.6667, 0.4351], ["Ga", 0.8333, 1.0, 0.4351], ["Ga", 0.6667, 0.1667, 0.4351], ["Ga", 0.8333, 0.5, 0.4351], ["Ga", 0.0, 0.8333, 0.4351], ["Ga", 1.0, 0.3333, 0.4351], ["N", 0.0, 0.5, 0.4214], ["N", 0.1667, 0.8333, 0.4214], ["N", 0.0, 0.0, 0.4214], ["N", 0.1667, 0.3333, 0.4214], ["N", 0.3333, 0.6667, 0.4214], ["N", 0.3333, 0.1667, 0.4214], ["N", 0.5, 0.5, 0.4214], ["N", 0.6667, 0.8333, 0.4214], ["N", 0.5, 0.0, 0.4214], ["N", 0.6667, 0.3333, 0.4214], ["N", 0.8333, 0.6667, 0.4214], ["N", 0.8333, 0.1667, 0.4214], ["Ga", 0.0, 0.5, 0.3794], ["Ga", 0.1667, 0.8333, 0.3794], ["Ga", 0.0, 0.0, 0.3794], ["Ga", 0.1667, 0.3333, 0.3794], ["Ga", 0.3333, 0.6667, 0.3794], ["Ga", 0.3333, 0.1667, 0.3794], ["Ga", 0.5, 0.5, 0.3794], ["Ga", 0.6667, 0.8333, 0.3794], ["Ga", 0.5, 0.0, 0.3794], ["Ga", 0.6667, 0.3333, 0.3794], ["Ga", 0.8333, 0.6667, 0.3794], ["Ga", 0.8333, 0.1667, 0.3794], ["N", 0.1667, 0.6667, 0.3656], ["N", 0.3333, 1.0, 0.3656], ["N", 0.1667, 0.1667, 0.3656], ["N", 0.3333, 0.5, 0.3656], ["N", 0.5, 0.8333, 0.3656], ["N", 0.5, 0.3333, 0.3656], ["N", 0.6667, 0.6667, 0.3656], ["N", 0.8333, 1.0, 0.3656], ["N", 0.6667, 0.1667, 0.3656], ["N", 0.8333, 0.5, 0.3656], ["N", 0.0, 0.8333, 0.3656], ["N", 1.0, 0.3333, 0.3656], ["H", 0.3333, 1.0, 0.3437], ["H", 0.1667, 0.1667, 0.3437], ["H", 0.3333, 0.5, 0.3437], ["H", 0.5, 0.8333, 0.3437], ["H", 0.6667, 0.6667, 0.3437], ["H", 0.6667, 0.1667, 0.3437], ["H", 0.8333, 0.5, 0.3437], ["H", 0.0, 0.8333, 0.3437], ["H", 1.0, 0.3333, 0.3437], ["Ga", 0.9975, 0.5012, 0.0009], ["Ga", 0.1664, 0.8351, 0.999], ["Ga", 0.9978, 0.9964, 1.0], ["Ga", 0.1658, 0.3354, 0.9991], ["Ga", 0.3319, 0.6666, 0.0003], ["Ga", 0.3336, 0.1657, 0.9983], ["Ga", 0.4979, 0.4987, 0.9993], ["Ga", 0.6621, 0.8286, 0.0009], ["Ga", 0.5018, 0.0, 0.0009], ["Ga", 0.6667, 0.3328, 0.9997], ["Ga", 0.8298, 0.6629, 0.0008], ["Ga", 0.8348, 0.1663, 0.9991], ["N", 0.1657, 0.6685, 0.0136], ["N", 0.3332, 0.0005, 0.0133], ["N", 0.166, 0.1668, 0.0121], ["N", 0.3317, 0.4991, 0.0135], ["N", 0.4979, 0.832, 0.0145], ["N", 0.4982, 0.3317, 0.0131], ["N", 0.6635, 0.6634, 0.0143], ["N", 0.8315, 0.9983, 0.0133], ["N", 0.6693, 0.1672, 0.0136], ["N", 0.8306, 0.4979, 0.0146], ["N", 0.9988, 0.8313, 0.0136], ["N", 0.9994, 0.3331, 0.0134], ["Ga", 0.1668, 0.6673, 0.0556], ["Ga", 0.3331, 0.0002, 0.0554], ["Ga", 0.1671, 0.167, 0.055], ["Ga", 0.3333, 0.4998, 0.0556], ["Ga", 0.4997, 0.8331, 0.0561], ["Ga", 0.4998, 0.3331, 0.0552], ["Ga", 0.6661, 0.666, 0.0559], ["Ga", 0.8332, 0.0001, 0.0555], ["Ga", 0.6675, 0.1671, 0.0556], ["Ga", 0.8328, 0.4996, 0.0561], ["Ga", 0.0002, 0.833, 0.0556], ["Ga", 1.0, 0.3331, 0.0555], ["N", 0.0, 0.5, 0.0695], ["N", 0.1667, 0.8333, 0.0695], ["N", 0.0, 0.0, 0.0695], ["N", 0.1667, 0.3333, 0.0695], ["N", 0.3333, 0.6667, 0.0695], ["N", 0.3333, 0.1667, 0.0695], ["N", 0.5, 0.5, 0.0695], ["N", 0.6667, 0.8333, 0.0695], ["N", 0.5, 0.0, 0.0695], ["N", 0.6667, 0.3333, 0.0695], ["N", 0.8333, 0.6667, 0.0695], ["N", 0.8333, 0.1667, 0.0695], ["Ga", 0.0, 0.5, 0.1115], ["Ga", 0.1667, 0.8333, 0.1115], ["Ga", 0.0, 0.0, 0.1115], ["Ga", 0.1667, 0.3333, 0.1115], ["Ga", 0.3333, 0.6667, 0.1115], ["Ga", 0.3333, 0.1667, 0.1115], ["Ga", 0.5, 0.5, 0.1115], ["Ga", 0.6667, 0.8333, 0.1115], ["Ga", 0.5, 0.0, 0.1115], ["Ga", 0.6667, 0.3333, 0.1115], ["Ga", 0.8333, 0.6667, 0.1115], ["Ga", 0.8333, 0.1667, 0.1115], ["N", 0.1667, 0.6667, 0.1253], ["N", 0.3333, 1.0, 0.1253], ["N", 0.1667, 0.1667, 0.1253], ["N", 0.3333, 0.5, 0.1253], ["N", 0.5, 0.8333, 0.1253], ["N", 0.5, 0.3333, 0.1253], ["N", 0.6667, 0.6667, 0.1253], ["N", 0.8333, 1.0, 0.1253], ["N", 0.6667, 0.1667, 0.1253], ["N", 0.8333, 0.5, 0.1253], ["N", 0.0, 0.8333, 0.1253], ["N", 1.0, 0.3333, 0.1253], ["Ga", 0.1667, 0.6667, 0.1673], ["Ga", 0.3333, 1.0, 0.1673], ["Ga", 0.1667, 0.1667, 0.1673], ["Ga", 0.3333, 0.5, 0.1673], ["Ga", 0.5, 0.8333, 0.1673], ["Ga", 0.5, 0.3333, 0.1673], ["Ga", 0.6667, 0.6667, 0.1673], ["Ga", 0.8333, 1.0, 0.1673], ["Ga", 0.6667, 0.1667, 0.1673], ["Ga", 0.8333, 0.5, 0.1673], ["Ga", 0.0, 0.8333, 0.1673], ["Ga", 1.0, 0.3333, 0.1673], ["N", 0.0, 0.5, 0.181], ["N", 0.1667, 0.8333, 0.181], ["N", 0.0, 0.0, 0.181], ["N", 0.1667, 0.3333, 0.181], ["N", 0.3333, 0.6667, 0.181], ["N", 0.3333, 0.1667, 0.181], ["N", 0.5, 0.5, 0.181], ["N", 0.6667, 0.8333, 0.181], ["N", 0.5, 0.0, 0.181], ["N", 0.6667, 0.3333, 0.181], ["N", 0.8333, 0.6667, 0.181], ["N", 0.8333, 0.1667, 0.181], ["Ga", 0.0, 0.5, 0.223], ["Ga", 0.1667, 0.8333, 0.223], ["Ga", 0.0, 0.0, 0.223], ["Ga", 0.1667, 0.3333, 0.223], ["Ga", 0.3333, 0.6667, 0.223], ["Ga", 0.3333, 0.1667, 0.223], ["Ga", 0.5, 0.5, 0.223], ["Ga", 0.6667, 0.8333, 0.223], ["Ga", 0.5, 0.0, 0.223], ["Ga", 0.6667, 0.3333, 0.223], ["Ga", 0.8333, 0.6667, 0.223], ["Ga", 0.8333, 0.1667, 0.223], ["N", 0.1667, 0.6667, 0.2368], ["N", 0.3333, 1.0, 0.2368], ["N", 0.1667, 0.1667, 0.2368], ["N", 0.3333, 0.5, 0.2368], ["N", 0.5, 0.8333, 0.2368], ["N", 0.5, 0.3333, 0.2368], ["N", 0.6667, 0.6667, 0.2368], ["N", 0.8333, 1.0, 0.2368], ["N", 0.6667, 0.1667, 0.2368], ["N", 0.8333, 0.5, 0.2368], ["N", 0.0, 0.8333, 0.2368], ["N", 1.0, 0.3333, 0.2368], ["H", 0.3333, 1.0, 0.2587], ["H", 0.1667, 0.1667, 0.2587], ["H", 0.3333, 0.5, 0.2587], ["H", 0.5, 0.8333, 0.2587], ["H", 0.6667, 0.6667, 0.2587], ["H", 0.6667, 0.1667, 0.2587], ["H", 0.8333, 0.5, 0.2587], ["H", 0.0, 0.8333, 0.2587], ["H", 1.0, 0.3333, 0.2587], ["O", 0.8941, 0.3066, 0.7294], ["Mg", 0.9117, 0.1345, 0.7231], ["O", 0.3593, 0.335, 0.9088], ["O", 0.9113, 0.4557, 0.8534], ["O", 0.6697, 0.9919, 0.9132], ["Mg", 0.8262, 0.5008, 0.9387], ["O", 0.1867, 0.0033, 0.8936], ["La", 0.147, 0.1669, 0.93], ["O", 0.9808, 0.0386, 0.7495], ["O", 0.9876, 0.9849, 0.96], ["Mg", 0.382, 0.4659, 0.7206], ["O", 0.9899, 0.1425, 0.8902], ["O", 0.9941, 0.5083, 0.9615], ["O", 0.2049, 0.3815, 0.7445], ["La", 0.2597, 0.5625, 0.7788], ["La", 0.975, 0.3065, 0.8298], ["Mg", 0.3963, 0.3736, 0.8302], ["O", 0.8448, 0.1663, 0.9582], ["O", 0.4539, 0.037, 0.7974], ["La", 0.3354, 0.6687, 0.8737], ["O", 0.3509, 0.8463, 0.9116], ["O", 0.7695, 0.6585, 0.7586], ["Mg", 0.0364, 0.9483, 0.7188], ["Mg", 0.008, 0.5277, 0.8901], ["Mg", 0.3664, 0.1794, 0.8894], ["O", 0.1898, 0.3337, 0.6409], ["La", 0.2008, 0.2102, 0.7759], ["Mg", 0.0961, 0.4425, 0.7213], ["Mg", 0.5093, 0.3399, 0.9401], ["O", 0.0054, 0.4695, 0.7969], ["Mg", 0.3364, 0.5095, 0.6613], ["O", 0.4401, 0.2401, 0.8522], ["Mg", 0.6696, 0.1698, 0.9412], ["Mg", 0.5122, 0.5046, 0.8907], ["La", 0.2925, 0.973, 0.832], ["O", 0.3453, 0.6739, 0.6414], ["O", 0.4827, 0.6415, 0.6959], ["O", 0.1679, 0.5004, 0.6835], ["Mg", 0.6653, 0.66, 0.9413], ["O", 0.4885, 0.9962, 0.6422], ["O", 0.4041, 0.3376, 0.6944], ["O", 0.3254, 0.1604, 0.6408], ["O", 0.0158, 0.1747, 0.6874], ["O", 0.7851, 0.478, 0.6917], ["Mg", 0.0066, 0.6302, 0.8276], ["O", 0.5125, 0.1557, 0.909], ["Mg", 0.3537, 0.0005, 0.9418], ["Mg", 0.4944, 0.8327, 0.9417], ["La", 0.5128, 0.8562, 0.6749], ["O", 0.1456, 0.6189, 0.7423], ["Mg", 0.84, 0.3202, 0.7704], ["O", 0.0609, 0.8262, 0.7455], ["Mg", 0.8127, 0.9758, 0.9437], ["O", 0.6872, 0.3595, 0.7626], ["La", 0.627, 0.9744, 0.8172], ["O", 0.8499, 0.3378, 0.9111], ["O", 0.1627, 0.3488, 0.9584], ["O", 0.6545, 0.3356, 0.6428], ["O", 0.1838, 0.0168, 0.6889], ["O", 0.8151, 0.1705, 0.7969], ["O", 0.4478, 0.7953, 0.7703], ["O", 0.7239, 0.0091, 0.7009], ["La", 0.7015, 0.2203, 0.6882], ["Mg", 0.9731, 0.8068, 0.9405], ["O", 0.1025, 0.0357, 0.8205], ["O", 0.4453, 0.3343, 0.793], ["Mg", 0.3347, 0.5145, 0.9394], ["O", 0.7311, 0.8735, 0.856], ["O", 0.0014, 0.0009, 0.6419], ["O", 0.6685, 0.3317, 0.96], ["O", 0.1517, 0.7094, 0.861], ["La", 0.6833, 0.3431, 0.8711], ["Mg", 0.1715, 0.8195, 0.8954], ["Mg", 0.1625, 0.6664, 0.9426], ["O", 0.6839, 0.8447, 0.6461], ["Mg", 0.1652, 0.6378, 0.6563], ["O", 0.5018, 0.6648, 0.9096], ["O", 0.5117, 0.0028, 0.9613], ["O", 0.4926, 0.4972, 0.9594], ["Mg", 0.0159, 0.8498, 0.661], ["O", 0.3393, 0.1636, 0.9578], ["O", 0.8309, 0.8356, 0.9144], ["La", 0.6836, 0.6433, 0.6764], ["O", 0.1698, 0.5241, 0.9096], ["Mg", 0.0306, 0.3302, 0.6603], ["Mg", 0.1627, 0.1608, 0.6637], ["O", 0.8379, 0.1805, 0.645], ["O", 0.4685, 0.0741, 0.6959], ["Mg", 0.3278, 0.0052, 0.6608], ["O", 0.4453, 0.8916, 0.8534], ["Mg", 0.8246, 0.1583, 0.8926], ["Mg", 0.9963, 0.3569, 0.9413], ["Mg", 0.6739, 0.8313, 0.8949], ["O", 0.169, 0.8443, 0.9586], ["O", 0.8197, 0.6534, 0.9614], ["O", 0.008, 0.6729, 0.9151], ["Mg", 0.5275, 0.0056, 0.8881], ["O", 0.1487, 0.7977, 0.8009], ["O", 0.8734, 0.7164, 0.832], ["O", 0.8554, 0.6741, 0.641], ["Mg", 0.8541, 0.0243, 0.664], ["O", 0.8907, 0.7997, 0.6956], ["O", 0.3306, 0.6702, 0.9605], ["Mg", 0.3539, 0.1533, 0.7108], ["O", 0.5008, 0.5041, 0.6416], ["O", 0.9963, 0.4846, 0.6403], ["O", 0.5094, 0.5543, 0.8504], ["Mg", 0.6017, 0.4815, 0.7697], ["O", 0.3298, 0.1179, 0.7517], ["O", 0.4812, 0.556, 0.7559], ["O", 0.7063, 0.8196, 0.7975], ["O", 0.651, 0.8179, 0.9613], ["O", 0.6592, 0.4838, 0.9103], ["O", 0.709, 0.15, 0.8601], ["La", 0.9647, 0.9411, 0.8655], ["Mg", 0.8366, 0.4966, 0.6515], ["La", 0.9473, 0.8478, 0.7876], ["O", 0.1696, 0.8186, 0.6451], ["La", 0.6334, 0.7824, 0.7505], ["O", 0.2173, 0.3764, 0.8146], ["Mg", 0.5038, 0.2088, 0.7768], ["La", 0.9067, 0.5923, 0.7331], ["Mg", 0.6849, 0.7053, 0.8328], ["Mg", 0.4788, 0.3286, 0.6561], ["La", 0.2821, 0.8726, 0.757]]}, "structure_after_r2scan": {"lattice_angstrom": [[9.567, 5.524, 0.0], [-9.567, 5.524, 0.0], [0.0, 0.0, 46.576]], "sites_fractional": [["Ga", 0.9997, 0.494, 0.6007], ["Ga", 0.1675, 0.8299, 0.6037], ["Ga", 0.0017, 0.003, 0.6019], ["Ga", 0.1721, 0.3323, 0.6015], ["Ga", 0.3385, 0.6684, 0.6016], ["Ga", 0.33, 0.1631, 0.6013], ["Ga", 0.5024, 0.5029, 0.6021], ["Ga", 0.6704, 0.8354, 0.6048], ["Ga", 0.5004, 0.9998, 0.6032], ["Ga", 0.6619, 0.3286, 0.603], ["Ga", 0.8373, 0.6706, 0.6017], ["Ga", 0.8324, 0.1663, 0.6054], ["N", 0.1674, 0.6648, 0.589], ["N", 0.3321, 0.9962, 0.5889], ["N", 0.1676, 0.166, 0.5873], ["N", 0.3364, 0.5017, 0.588], ["N", 0.5049, 0.8354, 0.5891], ["N", 0.499, 0.3329, 0.5888], ["N", 0.6698, 0.6698, 0.5892], ["N", 0.8328, 0.0014, 0.5895], ["N", 0.6676, 0.1665, 0.5895], ["N", 0.8317, 0.4978, 0.5893], ["N", 0.0047, 0.8354, 0.5888], ["N", 0.0007, 0.3283, 0.5889], ["Ga", 0.167, 0.667, 0.5468], ["Ga", 0.3331, 0.9991, 0.547], ["Ga", 0.1667, 0.1666, 0.5462], ["Ga", 0.3337, 0.5001, 0.5465], ["Ga", 0.5015, 0.8341, 0.5472], ["Ga", 0.5, 0.3334, 0.5468], ["Ga", 0.667, 0.6679, 0.547], ["Ga", 0.8327, 0.0004, 0.5475], ["Ga", 0.6673, 0.1666, 0.5474], ["Ga", 0.8325, 0.4995, 0.5469], ["Ga", 0.0013, 0.8341, 0.5469], ["Ga", 0.9996, 0.3315, 0.5469], ["N", 0.0, 0.5, 0.5329], ["N", 0.1667, 0.8333, 0.5329], ["N", 0.0, 0.0, 0.5329], ["N", 0.1667, 0.3333, 0.5329], ["N", 0.3333, 0.6667, 0.5329], ["N", 0.3333, 0.1667, 0.5329], ["N", 0.5, 0.5, 0.5329], ["N", 0.6667, 0.8333, 0.5329], ["N", 0.5, 0.0, 0.5329], ["N", 0.6667, 0.3333, 0.5329], ["N", 0.8333, 0.6667, 0.5329], ["N", 0.8333, 0.1667, 0.5329], ["Ga", 0.0, 0.5, 0.4909], ["Ga", 0.1667, 0.8333, 0.4909], ["Ga", 0.0, 0.0, 0.4909], ["Ga", 0.1667, 0.3333, 0.4909], ["Ga", 0.3333, 0.6667, 0.4909], ["Ga", 0.3333, 0.1667, 0.4909], ["Ga", 0.5, 0.5, 0.4909], ["Ga", 0.6667, 0.8333, 0.4909], ["Ga", 0.5, 0.0, 0.4909], ["Ga", 0.6667, 0.3333, 0.4909], ["Ga", 0.8333, 0.6667, 0.4909], ["Ga", 0.8333, 0.1667, 0.4909], ["N", 0.1667, 0.6667, 0.4771], ["N", 0.3333, 1.0, 0.4771], ["N", 0.1667, 0.1667, 0.4771], ["N", 0.3333, 0.5, 0.4771], ["N", 0.5, 0.8333, 0.4771], ["N", 0.5, 0.3333, 0.4771], ["N", 0.6667, 0.6667, 0.4771], ["N", 0.8333, 1.0, 0.4771], ["N", 0.6667, 0.1667, 0.4771], ["N", 0.8333, 0.5, 0.4771], ["N", 0.0, 0.8333, 0.4771], ["N", 1.0, 0.3333, 0.4771], ["Ga", 0.1667, 0.6667, 0.4351], ["Ga", 0.3333, 1.0, 0.4351], ["Ga", 0.1667, 0.1667, 0.4351], ["Ga", 0.3333, 0.5, 0.4351], ["Ga", 0.5, 0.8333, 0.4351], ["Ga", 0.5, 0.3333, 0.4351], ["Ga", 0.6667, 0.6667, 0.4351], ["Ga", 0.8333, 1.0, 0.4351], ["Ga", 0.6667, 0.1667, 0.4351], ["Ga", 0.8333, 0.5, 0.4351], ["Ga", 0.0, 0.8333, 0.4351], ["Ga", 1.0, 0.3333, 0.4351], ["N", 0.0, 0.5, 0.4214], ["N", 0.1667, 0.8333, 0.4214], ["N", 0.0, 0.0, 0.4214], ["N", 0.1667, 0.3333, 0.4214], ["N", 0.3333, 0.6667, 0.4214], ["N", 0.3333, 0.1667, 0.4214], ["N", 0.5, 0.5, 0.4214], ["N", 0.6667, 0.8333, 0.4214], ["N", 0.5, 0.0, 0.4214], ["N", 0.6667, 0.3333, 0.4214], ["N", 0.8333, 0.6667, 0.4214], ["N", 0.8333, 0.1667, 0.4214], ["Ga", 0.0, 0.5, 0.3794], ["Ga", 0.1667, 0.8333, 0.3794], ["Ga", 0.0, 0.0, 0.3794], ["Ga", 0.1667, 0.3333, 0.3794], ["Ga", 0.3333, 0.6667, 0.3794], ["Ga", 0.3333, 0.1667, 0.3794], ["Ga", 0.5, 0.5, 0.3794], ["Ga", 0.6667, 0.8333, 0.3794], ["Ga", 0.5, 0.0, 0.3794], ["Ga", 0.6667, 0.3333, 0.3794], ["Ga", 0.8333, 0.6667, 0.3794], ["Ga", 0.8333, 0.1667, 0.3794], ["N", 0.1667, 0.6667, 0.3656], ["N", 0.3333, 1.0, 0.3656], ["N", 0.1667, 0.1667, 0.3656], ["N", 0.3333, 0.5, 0.3656], ["N", 0.5, 0.8333, 0.3656], ["N", 0.5, 0.3333, 0.3656], ["N", 0.6667, 0.6667, 0.3656], ["N", 0.8333, 1.0, 0.3656], ["N", 0.6667, 0.1667, 0.3656], ["N", 0.8333, 0.5, 0.3656], ["N", 0.0, 0.8333, 0.3656], ["N", 1.0, 0.3333, 0.3656], ["H", 0.3333, 1.0, 0.3437], ["H", 0.1667, 0.1667, 0.3437], ["H", 0.3333, 0.5, 0.3437], ["H", 0.5, 0.8333, 0.3437], ["H", 0.6667, 0.6667, 0.3437], ["H", 0.6667, 0.1667, 0.3437], ["H", 0.8333, 0.5, 0.3437], ["H", 0.0, 0.8333, 0.3437], ["H", 1.0, 0.3333, 0.3437], ["Ga", 0.9977, 0.5028, 0.0008], ["Ga", 0.1666, 0.8367, 0.9989], ["Ga", 0.9978, 0.9977, 0.0001], ["Ga", 0.1657, 0.3369, 0.9991], ["Ga", 0.3321, 0.6675, 0.0001], ["Ga", 0.3335, 0.167, 0.9983], ["Ga", 0.4983, 0.5006, 0.9997], ["Ga", 0.662, 0.8294, 0.0006], ["Ga", 0.5021, 0.0013, 0.0008], ["Ga", 0.6664, 0.3341, 0.9997], ["Ga", 0.8294, 0.6645, 0.0007], ["Ga", 0.8352, 0.1674, 0.999], ["N", 0.1663, 0.67, 0.0135], ["N", 0.3336, 0.0019, 0.0133], ["N", 0.1661, 0.1682, 0.0122], ["N", 0.3315, 0.5003, 0.0136], ["N", 0.4982, 0.8332, 0.0143], ["N", 0.4984, 0.3329, 0.0132], ["N", 0.6641, 0.6653, 0.0144], ["N", 0.8314, 0.9993, 0.0132], ["N", 0.6697, 0.1686, 0.0135], ["N", 0.8308, 0.4995, 0.0144], ["N", 0.999, 0.8325, 0.0136], ["N", 0.9994, 0.3346, 0.0133], ["Ga", 0.1669, 0.6676, 0.0555], ["Ga", 0.3332, 0.0003, 0.0553], ["Ga", 0.1671, 0.1673, 0.055], ["Ga", 0.3331, 0.5, 0.0555], ["Ga", 0.4997, 0.8332, 0.0559], ["Ga", 0.4997, 0.3332, 0.0552], ["Ga", 0.6662, 0.6663, 0.0559], ["Ga", 0.833, 0.0001, 0.0554], ["Ga", 0.6676, 0.1673, 0.0555], ["Ga", 0.8328, 0.4998, 0.0559], ["Ga", 0.0001, 0.8331, 0.0555], ["Ga", 1.0, 0.3333, 0.0554], ["N", 0.0, 0.5, 0.0695], ["N", 0.1667, 0.8333, 0.0695], ["N", 0.0, 0.0, 0.0695], ["N", 0.1667, 0.3333, 0.0695], ["N", 0.3333, 0.6667, 0.0695], ["N", 0.3333, 0.1667, 0.0695], ["N", 0.5, 0.5, 0.0695], ["N", 0.6667, 0.8333, 0.0695], ["N", 0.5, 0.0, 0.0695], ["N", 0.6667, 0.3333, 0.0695], ["N", 0.8333, 0.6667, 0.0695], ["N", 0.8333, 0.1667, 0.0695], ["Ga", 0.0, 0.5, 0.1115], ["Ga", 0.1667, 0.8333, 0.1115], ["Ga", 0.0, 0.0, 0.1115], ["Ga", 0.1667, 0.3333, 0.1115], ["Ga", 0.3333, 0.6667, 0.1115], ["Ga", 0.3333, 0.1667, 0.1115], ["Ga", 0.5, 0.5, 0.1115], ["Ga", 0.6667, 0.8333, 0.1115], ["Ga", 0.5, 0.0, 0.1115], ["Ga", 0.6667, 0.3333, 0.1115], ["Ga", 0.8333, 0.6667, 0.1115], ["Ga", 0.8333, 0.1667, 0.1115], ["N", 0.1667, 0.6667, 0.1253], ["N", 0.3333, 1.0, 0.1253], ["N", 0.1667, 0.1667, 0.1253], ["N", 0.3333, 0.5, 0.1253], ["N", 0.5, 0.8333, 0.1253], ["N", 0.5, 0.3333, 0.1253], ["N", 0.6667, 0.6667, 0.1253], ["N", 0.8333, 1.0, 0.1253], ["N", 0.6667, 0.1667, 0.1253], ["N", 0.8333, 0.5, 0.1253], ["N", 0.0, 0.8333, 0.1253], ["N", 1.0, 0.3333, 0.1253], ["Ga", 0.1667, 0.6667, 0.1673], ["Ga", 0.3333, 1.0, 0.1673], ["Ga", 0.1667, 0.1667, 0.1673], ["Ga", 0.3333, 0.5, 0.1673], ["Ga", 0.5, 0.8333, 0.1673], ["Ga", 0.5, 0.3333, 0.1673], ["Ga", 0.6667, 0.6667, 0.1673], ["Ga", 0.8333, 1.0, 0.1673], ["Ga", 0.6667, 0.1667, 0.1673], ["Ga", 0.8333, 0.5, 0.1673], ["Ga", 0.0, 0.8333, 0.1673], ["Ga", 1.0, 0.3333, 0.1673], ["N", 0.0, 0.5, 0.181], ["N", 0.1667, 0.8333, 0.181], ["N", 0.0, 0.0, 0.181], ["N", 0.1667, 0.3333, 0.181], ["N", 0.3333, 0.6667, 0.181], ["N", 0.3333, 0.1667, 0.181], ["N", 0.5, 0.5, 0.181], ["N", 0.6667, 0.8333, 0.181], ["N", 0.5, 0.0, 0.181], ["N", 0.6667, 0.3333, 0.181], ["N", 0.8333, 0.6667, 0.181], ["N", 0.8333, 0.1667, 0.181], ["Ga", 0.0, 0.5, 0.223], ["Ga", 0.1667, 0.8333, 0.223], ["Ga", 0.0, 0.0, 0.223], ["Ga", 0.1667, 0.3333, 0.223], ["Ga", 0.3333, 0.6667, 0.223], ["Ga", 0.3333, 0.1667, 0.223], ["Ga", 0.5, 0.5, 0.223], ["Ga", 0.6667, 0.8333, 0.223], ["Ga", 0.5, 0.0, 0.223], ["Ga", 0.6667, 0.3333, 0.223], ["Ga", 0.8333, 0.6667, 0.223], ["Ga", 0.8333, 0.1667, 0.223], ["N", 0.1667, 0.6667, 0.2368], ["N", 0.3333, 1.0, 0.2368], ["N", 0.1667, 0.1667, 0.2368], ["N", 0.3333, 0.5, 0.2368], ["N", 0.5, 0.8333, 0.2368], ["N", 0.5, 0.3333, 0.2368], ["N", 0.6667, 0.6667, 0.2368], ["N", 0.8333, 1.0, 0.2368], ["N", 0.6667, 0.1667, 0.2368], ["N", 0.8333, 0.5, 0.2368], ["N", 0.0, 0.8333, 0.2368], ["N", 1.0, 0.3333, 0.2368], ["H", 0.3333, 1.0, 0.2587], ["H", 0.1667, 0.1667, 0.2587], ["H", 0.3333, 0.5, 0.2587], ["H", 0.5, 0.8333, 0.2587], ["H", 0.6667, 0.6667, 0.2587], ["H", 0.6667, 0.1667, 0.2587], ["H", 0.8333, 0.5, 0.2587], ["H", 0.0, 0.8333, 0.2587], ["H", 1.0, 0.3333, 0.2587], ["O", 0.8808, 0.3029, 0.7291], ["Mg", 0.9036, 0.1314, 0.7236], ["O", 0.353, 0.3414, 0.911], ["O", 0.9137, 0.4596, 0.8536], ["O", 0.6664, 0.9927, 0.9129], ["Mg", 0.8256, 0.5033, 0.9394], ["O", 0.1906, 0.0098, 0.8903], ["La", 0.143, 0.1672, 0.9299], ["O", 0.9725, 0.0361, 0.7502], ["O", 0.986, 0.9858, 0.9601], ["Mg", 0.3635, 0.4607, 0.7201], ["O", 0.9878, 0.1447, 0.8901], ["O", 0.9943, 0.511, 0.9614], ["O", 0.187, 0.3736, 0.7449], ["La", 0.2433, 0.559, 0.778], ["La", 0.9627, 0.305, 0.8289], ["Mg", 0.3914, 0.3985, 0.8296], ["O", 0.8444, 0.1676, 0.9582], ["O", 0.4407, 0.0326, 0.7986], ["La", 0.3341, 0.6656, 0.8737], ["O", 0.3481, 0.8481, 0.9122], ["O", 0.7495, 0.6521, 0.756], ["Mg", 0.024, 0.9494, 0.718], ["Mg", 0.0081, 0.5314, 0.8902], ["Mg", 0.3664, 0.1919, 0.8889], ["O", 0.1888, 0.3326, 0.6407], ["La", 0.1902, 0.2071, 0.7768], ["Mg", 0.0835, 0.4345, 0.7204], ["Mg", 0.5065, 0.3437, 0.9406], ["O", 0.9819, 0.4613, 0.7946], ["Mg", 0.3357, 0.5057, 0.6612], ["O", 0.4681, 0.3218, 0.8588], ["Mg", 0.6707, 0.1723, 0.9412], ["Mg", 0.5044, 0.4946, 0.8875], ["La", 0.267, 0.944, 0.8309], ["O", 0.3414, 0.6695, 0.6413], ["O", 0.4809, 0.6406, 0.6967], ["O", 0.1686, 0.4956, 0.6837], ["Mg", 0.6613, 0.6571, 0.9398], ["O", 0.4884, 0.9982, 0.6425], ["O", 0.3868, 0.3319, 0.6936], ["O", 0.3255, 0.1596, 0.6409], ["O", 0.0144, 0.1749, 0.6886], ["O", 0.7925, 0.4949, 0.693], ["Mg", 0.9912, 0.6258, 0.8271], ["O", 0.5072, 0.1576, 0.9084], ["Mg", 0.3547, 0.0034, 0.9417], ["Mg", 0.4935, 0.833, 0.9415], ["La", 0.5119, 0.8514, 0.6736], ["O", 0.1353, 0.6142, 0.7404], ["Mg", 0.8207, 0.3049, 0.7702], ["O", 0.0403, 0.8146, 0.7427], ["Mg", 0.8107, 0.9761, 0.9434], ["O", 0.6728, 0.3537, 0.7637], ["La", 0.6157, 0.9717, 0.8169], ["O", 0.8472, 0.3383, 0.9116], ["O", 0.1607, 0.3488, 0.9585], ["O", 0.655, 0.3372, 0.6436], ["O", 0.1776, 0.0112, 0.6891], ["O", 0.8037, 0.1618, 0.7965], ["O", 0.4286, 0.7911, 0.7689], ["O", 0.7141, 0.0086, 0.7017], ["La", 0.6952, 0.2103, 0.6868], ["Mg", 0.9708, 0.8082, 0.9406], ["O", 0.0957, 0.0283, 0.8188], ["O", 0.4343, 0.333, 0.7943], ["Mg", 0.3365, 0.5122, 0.9389], ["O", 0.7344, 0.8842, 0.8554], ["O", 0.0074, 0.0084, 0.6409], ["O", 0.6669, 0.3332, 0.96], ["O", 0.1466, 0.7173, 0.8596], ["La", 0.6867, 0.3506, 0.8728], ["Mg", 0.1718, 0.824, 0.8951], ["Mg", 0.1643, 0.6698, 0.9423], ["O", 0.6791, 0.8416, 0.6452], ["Mg", 0.1626, 0.6336, 0.6569], ["O", 0.5019, 0.6638, 0.9094], ["O", 0.512, 0.0049, 0.9612], ["O", 0.493, 0.4997, 0.9602], ["Mg", 0.0154, 0.8562, 0.6605], ["O", 0.338, 0.1647, 0.9579], ["O", 0.8319, 0.8404, 0.9137], ["La", 0.6858, 0.6463, 0.6775], ["O", 0.1662, 0.5252, 0.9097], ["Mg", 0.0283, 0.3241, 0.6605], ["Mg", 0.1639, 0.1633, 0.6643], ["O", 0.836, 0.1731, 0.6456], ["O", 0.4631, 0.0753, 0.6963], ["Mg", 0.3254, 0.0035, 0.6612], ["O", 0.4397, 0.889, 0.8537], ["Mg", 0.8206, 0.1579, 0.892], ["Mg", 0.9966, 0.3602, 0.9411], ["Mg", 0.6719, 0.8321, 0.8942], ["O", 0.169, 0.8468, 0.9587], ["O", 0.818, 0.6558, 0.9613], ["O", 0.008, 0.6765, 0.915], ["Mg", 0.5224, 0.0058, 0.8881], ["O", 0.1314, 0.7821, 0.7986], ["O", 0.8601, 0.7131, 0.8311], ["O", 0.8562, 0.6761, 0.6414], ["Mg", 0.8559, 0.0094, 0.6664], ["O", 0.8741, 0.8481, 0.6902], ["O", 0.3303, 0.6696, 0.9603], ["Mg", 0.3461, 0.1516, 0.711], ["O", 0.5025, 0.5051, 0.6419], ["O", 0.9936, 0.481, 0.6408], ["O", 0.4901, 0.5831, 0.8497], ["Mg", 0.5851, 0.4773, 0.7694], ["O", 0.3181, 0.1156, 0.7519], ["O", 0.4598, 0.5473, 0.7562], ["O", 0.6939, 0.8177, 0.7963], ["O", 0.6504, 0.8185, 0.961], ["O", 0.657, 0.4909, 0.911], ["O", 0.7042, 0.1526, 0.8597], ["La", 0.9629, 0.9445, 0.8648], ["Mg", 0.8377, 0.4993, 0.6525], ["La", 0.9291, 0.8431, 0.7856], ["O", 0.1673, 0.8163, 0.6452], ["La", 0.6119, 0.7738, 0.749], ["O", 0.2055, 0.3811, 0.8151], ["Mg", 0.4885, 0.2036, 0.778], ["La", 0.8933, 0.5689, 0.7375], ["Mg", 0.6773, 0.7141, 0.8323], ["Mg", 0.4766, 0.3282, 0.6564], ["La", 0.2664, 0.8684, 0.7546]]}, "definitions": "The barrier for holes is the channel's valence edge less the insulator's, and that for electrons is the insulator's conduction edge less the channel's. By our own rule, the glass's valence edge passes over one filled level for every 20 anions, which in oxides usually puts it 0.2 to 0.7 eV under the highest, and with nitrogen can put it further. Its conduction edge passes over up to as many empty levels that are spread over fewer than ten atoms.", "run_times": ["r²SCAN and HSE06 on the channel's crystal (4 atoms): 11 s on 16 vCPUs (Intel Xeon).", "melt, quench and vibrations of the glass with PET-MAD, 6 runs (114 atoms): 1,351 to 1,488 s each on 4 vCPUs (Intel Xeon).", "r²SCAN relaxation of the glass in the DFT code, 6 runs (114 atoms): 117 to 315 s each on 16 vCPUs (AMD EPYC, Intel Xeon).", "levels of the glass in the DFT code, once with HSE06 and twice with dielectric-dependent PBE0, 6 runs (114 atoms): 293 to 577 s each on 16 vCPUs (AMD EPYC, Intel Xeon).", "melt and quench of the insulator on the channel with PET-MAD, 10 runs (293 atoms): 881 to 1,518 s each on 16 vCPUs (AMD EPYC, Intel Xeon).", "r²SCAN relaxation of the stack in the DFT code, 10 runs (383 atoms): 364 to 994 s each on 16 vCPUs (AMD EPYC, Intel Xeon)."]}